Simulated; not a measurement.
{"formula": "Li2B4O7", "space_group": "I4_1cd", "property": "the electronic and static permittivities, Born charges and optical vibrations at Γ", "method": {"name": "the dielectric response, starting from the crystal as relaxed in r²SCAN", "program": "our DFT code", "run_in": "r²SCAN", "as_run": ["Our DFT code calculated the response to a field and the vibrations at Γ by perturbation theory in r²SCAN, for the relaxed crystal."], "by_quantity": ["birefringence: r²SCAN, of the electrons alone, at long wavelengths; in size", "refractive index: r²SCAN, of the electrons alone, at long wavelengths"], "in_general": "Perturbation theory gives the electronic permittivity and, except in most magnets, the Born charges. Where it can't take the ground state's functional, another stands in. Harmonic vibrations give the ions' part. Against measurements, r²SCAN's electronic permittivity was typically 5% off (HSE06's 2%), at worst 31% high or 66% low, and the top frequency 3%. Across 120 crystals, r²SCAN's static permittivity was typically 4% off below 20, and 21% above. Our DFT code gives the electrons' response and force constants. A repeat uses VASP. Our own scripts take slopes where runs give only forces or Berry phases, impose symmetry and sum rules, find the modes, and apply Gonze and Lee's formulas."}, "notes": ["Our DFT code calculated the response to a field and the vibrations at Γ by perturbation theory in r²SCAN, for the relaxed crystal."], "values": {"electronic_permittivity": 2.51, "static_permittivity": 6.2, "refractive_index": 1.585, "birefringence": 0.053, "lowest_optical_vibration_at_Γ_in_cm⁻¹": 100, "highest_vibration_at_Γ_without_the_longitudinal_shift_in_cm⁻¹": 1506, "highest_vibration_at_Γ_with_the_longitudinal_shift_in_cm⁻¹": 1506}, "structure": {"cell": {"a": 9.443, "c": 10.471}, "sites": [["Li", "16b", 0.157, 0.1727, 0], ["B", "16b", 0.0521, 0.1127, 0.7408], ["B", "16b", 0.0853, 0.3317, 0.6092], ["O", "8a", 0, 0, 0.1613], ["O", "16b", 0.058, 0.3438, 0.0889], ["O", "16b", 0.0689, 0.1778, 0.3134], ["O", "16b", 0.1362, 0.2192, 0.6752]], "relaxed_in": "r²SCAN", "starting_structure": "a measured one from the Crystallography Open Database"}, "notes_on_the_results": {"notes": ["Electronic permittivity ε∞, with the ions held: 2.57 in the plane of a and b and 2.40 along c, with a mean of 2.51. Well below the gap and above the vibrations, the mean gives a refractive index of 1.585, and the birefringence is 0.053, with the lower index for a field along c.", "Born charges in e, as means over directions, with their range over an element's sites: Li +1.12, B +2.03 to +2.38, O −1.61 to −1.56.", "Static permittivity, with the ions free and the cell held: 6.29 in the plane of a and b and 5.94 along c, with a mean of 6.18. Of the 3.67 that the ions add to the mean, 0.39 comes from the vibration at 213 cm⁻¹ (kinetic energy 59% Li and 40% O), 0.36 from that at 132 cm⁻¹ (75% O, 15% B and 10% Li) and 0.29 from that at 271 cm⁻¹ (46% O, 43% Li and 12% B). The polar vibrations' mean frequency, weighted by what each adds and taken over inverse squares, is 262 cm⁻¹.", "Optical vibrations at Γ, without the longitudinal shift, run from 100 to 1506 cm⁻¹, and number 153. The lowest one's kinetic energy is 70% O and 28% B, and the highest one's 68% B and 32% O. With the field that a long polar wave brings, the polar vibrations reach 1493 cm⁻¹ at most, so the highest frequency is still the 1506 of one that isn't polar."]}, "run_times": {"this_calculation": ["Our DFT code, r²SCAN DFPT Γ-point phonons, permittivity and Born charges with their ground state (52 atoms, 3×3×3 k-mesh): 19 min on 16 vCPUs (Intel Xeon)."]}}